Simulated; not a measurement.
{"formula": "K4YNp3S8", "space_group": "R-3m", "property": "Mössbauer parameters", "of": {"nucleus": "237Np"}, "method": {"name": "r²SCAN+rVV10", "program": "dft", "known_error": "In our tests its isomer shifts missed 6 measured ones by 6 mm/s on average, of a range of 92."}, "notes": ["The parameters are for atoms at rest. They are calculated with harder PAW data than usual. Velocities are for the γ ray of 59.54 keV. The coupling is eQVzz, for the ground level's tabulated quadrupole moment Q of +3886 mb (Stone, IAEA, INDC(NDS)-0833, 2021).", "The isomer shift is against NpAl₂, from the density at the nucleus by a straight line that is fitted to the measured shifts of 6 sites. So few sites, of which only one is in a metal, make the known error itself unsure. The one of Np(VI) was missed by 16 mm/s when it was left out of the fit. We haven't compared this nucleus's calculated couplings with measured ones.", "Spin–orbit coupling is left out, which can move the gradients at and beside Np. In our tests it moved some heavy elements' by next to nothing, and Bi's in Bi₂Se₃ by over half.", "The gradients are those of the magnetic state, whose order, uneven filling of the orbitals or slight distortion can give a site a gradient or an asymmetry that the structure's symmetry forbids.", "The remaining notes are on the crystal's structure and ground state.", "A partly filled 5f shell has several states in r²SCAN, and a calculation can end in one that is up to 0.1 eV per atom above the lowest, with another gap and another ranking of the magnetic orders.", "The ground state's moments on neptunium are the spins alone, without the orbital moments that spin–orbit coupling brings. The real moments on neptunium, and their order, may be quite different, or they may vanish.", "r²SCAN puts the filled 5f levels of neptunium too high and the empty ones too low, so the real gap may be much wider than r²SCAN's.", "The ground state's two gaps alone don't show whether spin–orbit coupling has inverted the bands.", "With spin–orbit coupling a gap in r²SCAN+rVV10 is usually too narrow, unless the bands are inverted, so it needn't be nearer the real one than the gap without.", "r²SCAN+rVV10 can choose the wrong magnetic order, or give one to a crystal that really has none."], "caution": "The crystal's structure or ground state is in some doubt; see the notes after the results.", "values": {"sites": {"Np": {"isomer_shift_mm_per_s": 22, "quadrupole_coupling_mm_per_s": null}}}, "structure": {"cell": {"a": 8.242, "c": 21.741}, "sites": [["K", "3a", 0, 0, 0], ["K", "9e", 0.5, 0, 0], ["Y", "3b", 0, 0, 0.5], ["Np", "9d", 0.5, 0, 0.5], ["S", "6c", 0, 0, 0.2358], ["S", "18h", 0.1637, 0.8363, 0.5688]], "relaxed_in": "r²SCAN+rVV10", "starting_structure": "a calculated one from the Alexandria database"}, "ground_state": {"method": "r²SCAN+rVV10", "program": "dft", "energy_above_hull_meV_per_atom": 0, "magnetic_order": "ferromagnetic", "kind_of_order_is_decided_in_this_method": false}, "notes_on_the_results": {"notes": ["At Np the calculation gives a quadrupole coupling eQVzz of +32.19 mm/s, from Vzz = +16.5 at 65° to its shortest bond (to S) and η = 0.09, with Vzz in 10²¹ V/m².", "No quadrupole coupling is given as a value, since the f shell may be partly filled, and this calculation can't be relied on for which of its orbitals are filled.", "No hyperfine field is given, since at Np it usually comes mostly from the 5f electrons' orbital moment, which needs spin–orbit coupling.", "The remaining notes are on the crystal's structure and ground state.", "The magnetic order is undecided, since the lowest states are too close to rank with confidence.", "The gap depends on the order: in r²SCAN+rVV10 and on the same k-points, another state, with opposed spins and no net moment, has a gap that is 0.15 eV wider."]}, "run_times": {"this_property": ["r²SCAN+rVV10 single point with electric field gradients (16 atoms, 98 k-points, spin-polarised, 800 eV cutoff): 4.0 min on 16 vCPUs (Intel Xeon)."]}}